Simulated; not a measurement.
{"formula": "La6As3P2Se", "space_group": "C2/m", "property": "orbital make-up of the electronic states", "method": {"name": "r²SCAN+rVV10, with Löwdin's projections of the states", "program": "our DFT code", "known_error": "In our tests on 61 crystals, our DFT code and VASP agreed within 0.05 eV on a centre and 1 point on a share nine times in ten, but another choice of orbitals often changes a share by 10 to 60% of itself, and typically moves a centre by 0.1 eV, or by 0.3 for an early metal's d and 0.7 for a metal's p."}, "notes": ["Our DFT code projects the states on free atoms' orbitals, made orthogonal by Löwdin's method, and our own script averages over energy, so counts and shares are approximate.", "A shell's centre is the mean energy of the middle 80% of its filled states, over all its element's atoms, and its marks are the means around their 10% and 90% points. Its count includes its share of the bonds, so a formally empty shell has one too.", "Energies are from the Fermi level, and states are counted down to −12 eV, or −17 for La 5d, As 4s, As 4p, P 3p and Se 4p. A shell may have gaps between its marks, so its centre is a mean and needn't be a level. Weight in a distant band can pull a mark far out, and the centre too.", "Densities of states are of both spins, and are converged to about 5%, except beside narrow peaks and in dips. Those at the Fermi level are averaged over about 0.1 eV, so beside a steep edge they take in its tail.", "The rest of the states lies in shells that aren't named, such as most elements' outer s, or in no orbital, as between the atoms. Most metals' empty p shells aren't projected on, so their neighbours' counts and shares take in part of that weight.", "The d shell of La is wide enough to take in part of the neighbours' states, so its weight in the filled states and at the Fermi level can be too high.", "The f shell of La is empty in the free atom, so its count is mixed in from other states, and its weight in the filled states and at the Fermi level depends much on the projection.", "These states are calculated without spin–orbit coupling, which would split Se 4p."], "structure": {"cell": {"a": 18.828, "b": 4.325, "c": 8.653, "beta": 103.17}, "sites": [["La", "4i", 0.1684, 0, 0.0804], ["La", "4i", 0.1692, 0, 0.589], ["La", "4i", 0.4983, 0, 0.2428], ["As", "2a", 0, 0, 0], ["As", "4i", 0.335, 0, 0.6662], ["P", "4i", 0.334, 0, 0.1681], ["Se", "2c", 0, 0, 0.5]], "relaxed_in": "r²SCAN+rVV10", "starting_structure": "a calculated one from the Alexandria database"}, "values": {"filled_shells": {"La 5d": {"electrons_per_atom": 1.9, "centre_eV": null, "lower_mark_eV": null, "upper_mark_eV": -1.2}, "La 4f": {"electrons_per_atom": 0.2, "centre_eV": -2.0, "lower_mark_eV": -5.0, "upper_mark_eV": -1.0}, "As 4s": {"electrons_per_atom": 1.5, "centre_eV": -10.22, "lower_mark_eV": -10.4, "upper_mark_eV": -9.8}, "As 4p": {"electrons_per_atom": 3.8, "centre_eV": -2.19, "lower_mark_eV": -3.1, "upper_mark_eV": -1.5}, "P 3p": {"electrons_per_atom": 3.9, "centre_eV": -2.27, "lower_mark_eV": -3.2, "upper_mark_eV": -1.5}, "Se 4p": {"electrons_per_atom": 4.5, "centre_eV": -3.98, "lower_mark_eV": -4.4, "upper_mark_eV": -2.7}}, "states_at_the_fermi_level_per_eV_per_atom": 0.2, "mean_states_per_eV_per_atom_in_ranges_from_the_fermi_level": {"−1.5 to 0 eV": 0.19, "−0.3 to 0 eV": 0.17, "0 to 0.3 eV": 0.28, "0 to 1.5 eV": 0.52}, "shares_at_the_fermi_level_percent": {"La 5d": 75, "La 4f": 9, "As 4p": 7, "P 3p": 4, "Se 4p": 1, "the rest": 3}, "states_at_the_fermi_level_per_eV_per_atom_of_its_element": {"La 5d": 0.3, "La 4f": 0.036, "As 4s": 0.001, "As 4p": 0.054, "P 3p": 0.051, "Se 4p": 0.033}}, "ground_state": {"method": "r²SCAN+rVV10", "program": "our DFT code", "energy_above_hull_meV_per_atom": 7, "magnetic_order": "none"}, "notes_on_the_results": {"notes": ["Part of La 5d lies far down, among the s bands, which pull its lower mark down to −8.5 eV, and can pull its centre too, which comes out at −2.87 eV, so neither is given as a value.", "Within 1.5 eV of the Fermi level the density of states, per eV and atom and averaged over about 0.1 eV, is highest (0.96) at the upper end of that range. Within 1.5 eV of the Fermi level it is lowest (0.007) at −0.80 eV."]}, "run_times": {"this_property": ["Our DFT code, r²SCAN+rVV10 single point with density of states (12 atoms, 405 k-points, 2,048-point k-mesh for the density of states): 1.7 min on 16 vCPUs (AMD EPYC)."]}}